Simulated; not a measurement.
{"formula": "SrLa2Se4", "space_group": "I-42d", "property": "electronic permittivity and Born charges", "method": {"name": "HSE06 perturbation theory, with the ions held, on the structure from r²SCAN+rVV10", "program": "dft", "known_error": "In our tests of HSE06 on 19 crystals without moments, the electronic permittivity was typically 2% from the measured one, and at worst 35% too low."}, "notes": ["Those differ slightly, which adds to the error of any difference between the runs, and can by itself fail a check.", "The indices and the reflectance, at normal incidence, hold well below the gap and above the vibrations, and the polarisability is by Clausius and Mossotti's relation. A single permittivity is a mean over directions, and the single index and the reflectance follow from the mean electronic permittivity. The principal indices are listed lowest first, and the birefringence is their spread.", "Tensors have x along a and y in the plane of a and b, and a Born tensor is that of the atom at its site's listed position, with a row for each direction of the field.", "The structure's stability wasn't tested in HSE06.", "The remaining notes are on the crystal's structure and ground state.", "The gap in r²SCAN+rVV10 is typically 20 to 30% too narrow, by our tests."], "caution": "Some of these results are doubtful; see the notes after them.", "structure": {"cell": {"a": 9.128, "c": 9.099}, "sites": [["Sr", "4a", 0, 0, 0], ["La", "8d", 0.3712, 0.25, 0.125], ["Se", "16e", 0.0751, 0.1743, 0.3056]], "relaxed_in": "r²SCAN+rVV10", "starting_structure": "a calculated one from the Materials Project"}, "values": {"electronic_permittivity": 7.14, "refractive_index": 2.67, "principal_refractive_indices": [2.661, 2.679, 2.679], "birefringence": 0.018, "reflectance_below_the_gap": 0.207, "electronic_polarisability_Å3_per_formula_unit": 30.4, "electronic_permittivity_tensor": [[7.18, 0, 0], [0, 7.18, 0], [0, 0, 7.08]], "born_charges_e": [{"site": "Sr", "mean": 2.57, "tensor": [[2.43, 0.07, 0], [-0.07, 2.43, 0], [0, 0, 2.85]]}, {"site": "La", "mean": 4.08, "tensor": [[3.94, 0, 0], [0, 4.31, -0.31], [0, -0.34, 3.98]]}, {"site": "Se", "mean": -2.68, "tensor": [[-3.01, 0.12, 0.26], [0.13, -2.33, -0.17], [0.37, -0.08, -2.7]]}]}, "ground_state": {"method": "r²SCAN+rVV10", "program": "dft", "energy_above_hull_meV_per_atom": 0, "magnetic_order": "none"}, "notes_on_the_results": {"notes": ["The field's k-mesh was a little too coarse. So HSE06's response is corrected by two thirds of the change that r²SCAN shows from that mesh to a converged one, since HSE06's electronic permittivity changed by about that share in our tests. Uncorrected, the mean electronic permittivity is 6.97.", "The remaining notes are on the crystal's structure and ground state.", "Learned potentials relaxed some other structures of this formula and put them higher, and DFT didn't calculate them, so one may still be lower."]}, "run_times": {"this_property": ["HSE06 single point (14 atoms, 16 k-points): 25 s on 16 vCPUs (AMD EPYC).", "HSE06 DFPT permittivity and Born charges with their ground state (14 atoms, 16 k-points): 10 min on 32 vCPUs (AMD EPYC).", "r²SCAN DFPT permittivity and Born charges with their ground state (14 atoms, 16 k-points): 4.6 min on 4 vCPUs (AMD EPYC).", "r²SCAN DFPT permittivity and Born charges with their ground state (14 atoms, 45 k-points, further k-points of its own for the field's response): 33 s on 16 vCPUs (Intel Xeon).", "Together these used 6.0 vCPU-hours."]}}